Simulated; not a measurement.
{"fragment": "Ti(N(CH3)2)2Cl", "formula": "TiC4H12N2Cl", "face": "γ-TiAl(110)", "about": "Part of a network of reactions for the thermal atomic layer deposition of TiAl on itself. The slab was cut from the crystal at rev-vdW-DF2's lattice (a = 2.808, c = 4.064 Å), and is 8.4 Å thick, with its lowest 57% of atoms held and Al outermost. Its indices are those of the usual four-atom cell, whose a is √2 times that one. In rev-vdW-DF2 it had the lowest surface energy, by only 1 to 3%, of 8 endings of 5 low-index faces that aren't polar, each in its smallest cell, at chemical potentials midway between those of the film's equilibria with its two neighbouring solids. In rev-vdW-DF2's tests of this slab with Cl, CO and an adatom, a finer k-mesh than the energies' moved an energy of adsorption by up to 0.02 eV (1.3%), a wider cell (where the site was the same) by 0.02 eV (1.4%), and more held layers by 0.09 eV (6.0%), where the percentages are of those energies' mean size. The film is taken to be this form of the crystal, though it may grow in another, or be amorphous. The clean slab has no moment in rev-vdW-DF2, but r²SCAN+rVV10 has a magnetic state that is 5 meV an atom lower, which isn't used.", "method": "Plane-wave PAW DFT. rev-vdW-DF2 made the structures and vibrations, from starts that learned potentials proposed, and r²SCAN+rVV10, optB88-vdW and RPBE are single points on those structures. optB88-vdW is close kin to rev-vdW-DF2, so their agreement shows little, and RPBE has no dispersion, so it binds large fragments too weakly. A star marks what is adsorbed. Each fragment is alone in its cell on a clean face, where a film that grows is crowded and rough. Energies are electronic, with no zero-point energy unless they say so. The slab is Al48Ti36, with its lowest 48 atoms held, in a cell of 1.37 nm² by 27.5 Å, with a dipole correction. Its k-mesh is 2×2 shifted for structures and 3×3 for energies, which are extrapolated from a Gaussian smearing of 0.2 eV. Each energy had a search for lower electronic states. rev-vdW-DF2's also tested for a magnet, and the other methods have spin only where it found one. Free molecules and solids were relaxed in rev-vdW-DF2 too, in cells and meshes of their own, and each method has one cutoff for them and the slab. Atoms count as bonded within 1.22 times the sum of their covalent radii plus 0.1 Å, and hollows of different stacking aren't told apart. Wavenumbers are with the slab held still, so by the reduced mass the stretch of a bond to one of its atoms is too low, by up to about half where that atom is much the lighter.", "search": "The learned potential PET-MAD relaxed 112 starts, which were made by docking it at random sites. It then tried 96 changes to the lowest. Another learned potential relaxed 144 more starts. DFT relaxed 5 of the proposed structures.", "known_errors": ["Against 9 binding energies of H, O and small molecules on Ru, Rh and Ir, derived from measurements, the mean absolute error was 0.33 eV (29% of the mean size) in rev-vdW-DF2, 0.49 (43%) in r²SCAN+rVV10, 0.33 (29%) in optB88-vdW and 0.29 (25%) in RPBE. In rev-vdW-DF2, all of them were too strong. RPBE's error is mostly that of NH₃ and two alkanes, which it binds too weakly or not at all. In rev-vdW-DF2, 7 differences between them of over 0.2 eV (0.61 on average) were 25% off, and 100% had the right sign. So rev-vdW-DF2 missed our pass mark (0.2 eV and 25%, with differences under 50% off and 85% right in sign). Trends between faces are barely tested. No measured case had a halogen, a precursor or a large ligand, or was on Mo or a compound.", "In all 26 whole reactions that were checked against tabulated enthalpies (of metal halides, carbonyls and RuO₄), all four methods put the way from the gaseous precursor to the film too far uphill, by a mean 1.6 to 1.9 eV a molecule (47% to 57% of the mean size). Their spread doesn't show this error, and how it's shared among the steps is unknown.", "A random 75 early fragments were searched again, about three times as hard and from another seed. In rev-vdW-DF2 that found a state over 0.1 eV lower (3% of a mean formation energy) in 6 of them, by at most 0.8 eV. The larger ones among them had had about 50 to 65 starts on PET-MAD, where later ones have 112."], "formation_energy_eV": {"reaction": "Ti(solid) + 4 CH4(g) + 2 NH3(g) + HCl(g) → Ti(N(CH3)2)2Cl* + 5.5 H2(g)", "rev-vdW-DF2": -0.69, "r²SCAN+rVV10": -0.55, "optB88-vdW": -1.0, "RPBE": 1.64, "range": "2.64 eV, 272% of their mean size (0.45 eV without RPBE)", "signs": "differ, but only by RPBE's"}, "in_rev-vdW-DF2": {"bonded": "Ti to 4 Al and 1 Ti; N to 1 Al (×2)", "bonds_to_the_slab_Å": {"Ti1–Ti(s)": [2.8], "Ti1–Al(s)": [2.82, 2.82, 3.12, 3.13], "N6–Al(s)": [2.0], "N15–Al(s)": [2.0]}, "own_bonds_Å": {"Ti1–N6": 2.12, "C2–N6": 1.48, "N6–C7": 1.48, "Ti1–N15": 2.12, "C11–N15": 1.48, "N15–C16": 1.48, "Ti1–Cl20": 2.27}, "bader_charge_e": -0.79, "bader_charges_e": {"Ti1": 1.34, "C2": 0.29, "N6": -1.35, "C7": 0.3, "C11": 0.3, "N15": -1.35, "C16": 0.29, "Cl20": -0.63}, "work_function_eV": {"clean": 4.29, "with_it": 3.79}, "d_band_centre_of_the_bonded_atoms_when_clean_eV": 1.13, "largest_move_of_a_slab_atom_Å": 0.21, "poses_and_their_eV_above_it_on_the_structures_mesh": [["Ti to 4 Al and 1 Ti; N to 1 Al (×2)", 0.0], ["Ti to 4 Al and 1 Ti; N to 1 Al (×2); Cl to 1 Al", 0.06], ["Ti to 4 Al and 1 Ti; N to 1 Al; Cl to 1 Al", 0.19], ["Ti to 4 Al and 1 Ti; N to 1 Al (×2); Cl to 1 Al", 0.24]], "structure_Å": "Ti1 0.00 0.00 1.60; C2 -1.68 2.20 2.90; H3 -1.27 2.02 3.91; H4 -1.02 2.91 2.38; H5 -2.67 2.68 3.02; N6 -1.81 0.95 2.14; C7 -2.79 0.10 2.85; H8 -2.95 -0.85 2.32; H9 -2.44 -0.13 3.87; H10 -3.76 0.61 2.91; C11 2.79 0.10 2.85; H12 3.77 0.62 2.91; H13 2.44 -0.13 3.87; H14 2.95 -0.85 2.32; N15 1.81 0.95 2.14; C16 1.68 2.20 2.90; H17 2.67 2.68 3.02; H18 1.02 2.91 2.38; H19 1.27 2.02 3.91; Cl20 0.00 -1.82 2.94; Ti(s) 0.01 -0.23 -1.20; Al(s) 2.14 1.16 0.17; Al(s) -2.14 1.15 0.17; Al(s) 2.05 -1.68 -0.05; Al(s) -2.06 -1.67 -0.06"}, "run_times": ["a search for a fragment's poses with the learned potential PET-MAD (104 atoms): 621 s on 16 vCPUs (AMD EPYC).", "relaxations with a learned potential, and not DFT (104 atoms): 24 s on one shared H100.", "rev-vdW-DF2 relaxation of a slab, 6 runs (84 to 104 atoms): 24 to 1,272 s each on 16 vCPUs (AMD EPYC, Intel Xeon).", "rev-vdW-DF2 single point on a slab, with a search for lower electronic states, 3 runs (84 to 104 atoms): 22 to 518 s each on 16 vCPUs (AMD EPYC, Intel Xeon).", "r²SCAN+rVV10 single point on a slab, with a search for lower electronic states, 2 runs (84 to 104 atoms): 122 to 301 s each on 16 vCPUs (AMD EPYC, Intel Xeon).", "optB88-vdW single point on a slab, with a search for lower electronic states, 2 runs (84 to 104 atoms): 37 to 217 s each on 16 vCPUs (AMD EPYC, Intel Xeon).", "RPBE single point on a slab, with a search for lower electronic states, 2 runs (84 to 104 atoms): 27 to 46 s each on 16 vCPUs (AMD EPYC).", "rev-vdW-DF2 single point on a slab, with a search for lower electronic states (104 atoms): 996 s on 32 vCPUs (Intel Xeon).", "rev-vdW-DF2 force constants of an adsorbate by finite differences in the DFT code, 4 runs (104 atoms): 456 to 1,746 s each on 16 vCPUs (AMD EPYC, Intel Xeon)."]}